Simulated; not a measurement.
{"formula": "MnV3O9", "space_group": "C2/c", "property": "phonon spectrum", "method": {"name": "harmonic phonons by finite displacements in r²SCAN+U", "program": "Our DFT code for the forces and phonopy 4.13 for the interpolation, with our own scripts for the force constants and sums", "known_error": "In our tests of r²SCAN, 11 of 136 crystals with a measured structure had an imaginary mode, and in 7 crystals whose lowest mode was at 20i to 73i cm⁻¹, VASP's lay within 9 cm⁻¹ of it."}, "notes": ["The LO–TO splitting is from Born charges and ε∞ found by perturbation theory in our DFT code with PBEsol+U, on the crystal as relaxed in PBEsol+U, with a U of 3.9 eV on Mn and 2.4 eV on V, so the longitudinal modes and the highest frequency are less sure than the rest.", "The optical frequencies at Γ are without the shift of the longitudinal modes.", "The zone's boundary is listed only where a wave doubles the cell.", "A negative frequency is an imaginary one.", "Wavevectors q are in the reciprocal axes of the conventional cell.", "The remaining notes are on the crystal's structure and ground state.", "In our tests on oxides, the gap in r²SCAN with a U missed measured ones by 0.5 eV on average, and was about as often too wide as too narrow.", "r²SCAN+U can choose the wrong magnetic order, or give one to a crystal that really has none."], "caution": "Some of these results are doubtful; see the notes after them.", "values": {"has_imaginary_modes": null, "highest_frequency_cm-1": 1030, "optical_frequencies_at_gamma_cm-1": [40, 66, 77, 81, 86, 106, 109, 113, 127, 146, 151, 155, 162, 165, 170, 179, 180, 183, 189, 211, 215, 220, 229, 237, 238, 247, 255, 262, 271, 273, 274, 285, 293, 304, 309, 313, 320, 327, 329, 336, 343, 356, 361, 366, 366, 379, 393, 423, 423, 427, 439, 459, 482, 499, 518, 547, 569, 691, 746, 751, 754, 791, 794, 818, 845, 892, 902, 926, 967, 970, 977, 982, 991, 992, 996], "highest_longitudinal_frequency_at_gamma_cm-1": 1029, "frequencies_at_zone_boundary_cm-1": {"q = (1/2, 1/2, 1/2)": [20, 47, 50, 68, 73, 79, 82, 85, 98, 113, 117, 118, 134, 134, 148, 158, 166, 172, 177, 179, 198, 203, 209, 214, 228, 228, 233, 237, 250, 252, 260, 262, 275, 284, 289, 292, 299, 307, 323, 324, 325, 331, 338, 345, 352, 358, 368, 369, 387, 401, 408, 423, 436, 445, 460, 485, 504, 514, 557, 565, 703, 714, 761, 781, 802, 842, 842, 871, 891, 910, 964, 972, 976, 984, 986, 992, 996, 1008], "q = (1, 0, 0)": [23, 57, 66, 70, 71, 75, 83, 86, 95, 108, 114, 120, 136, 141, 156, 159, 167, 172, 177, 184, 193, 203, 203, 210, 214, 227, 229, 241, 250, 255, 258, 272, 273, 280, 300, 303, 305, 308, 309, 316, 324, 326, 333, 340, 346, 351, 365, 375, 391, 398, 405, 428, 436, 451, 474, 483, 500, 532, 542, 562, 692, 734, 766, 773, 785, 808, 841, 869, 897, 912, 967, 976, 978, 979, 985, 994, 998, 1030], "q = (1/2, 1/2, 0)": [34, 44, 54, 60, 64, 80, 80, 92, 102, 104, 117, 121, 132, 144, 144, 155, 172, 176, 178, 182, 196, 201, 212, 216, 220, 227, 236, 242, 243, 248, 264, 270, 276, 279, 284, 294, 302, 309, 316, 322, 325, 329, 337, 348, 356, 361, 363, 378, 386, 386, 410, 432, 434, 442, 467, 486, 495, 522, 553, 564, 692, 726, 759, 795, 815, 817, 845, 880, 881, 907, 964, 976, 977, 982, 984, 995, 1003, 1005], "q = (0, 0, 1/2)": [43, 43, 50, 50, 67, 67, 74, 74, 98, 98, 117, 117, 140, 140, 154, 154, 166, 166, 186, 186, 196, 196, 217, 217, 225, 225, 241, 241, 251, 251, 263, 263, 278, 278, 293, 293, 307, 307, 319, 319, 323, 323, 338, 338, 353, 353, 380, 380, 385, 385, 421, 421, 435, 435, 477, 477, 507, 507, 561, 561, 721, 721, 759, 759, 804, 804, 860, 860, 920, 920, 967, 967, 976, 976, 985, 985, 1010, 1010], "q = (1, 0, 1/2)": [48, 48, 70, 70, 75, 75, 87, 87, 103, 103, 125, 125, 134, 134, 153, 153, 165, 165, 192, 192, 200, 200, 207, 207, 217, 217, 234, 234, 242, 242, 264, 264, 276, 276, 294, 294, 308, 308, 316, 316, 330, 330, 347, 347, 356, 356, 364, 364, 383, 383, 428, 428, 439, 439, 470, 470, 514, 514, 554, 554, 731, 731, 751, 751, 796, 796, 839, 839, 909, 909, 969, 969, 980, 980, 992, 992, 1009, 1009]}, "dispersion_cm-1": {"(ζ, 0, 0)": {"ζ = 0": [0, 0, 0, 40, 66, 77, 81, 85, 107, 109, 113, 127, 146, 151, 156, 162, 165, 170, 180, 180, 183, 189, 211, 217, 220, 231, 237, 238, 247, 255, 263, 271, 273, 274, 285, 293, 304, 313, 318, 323, 327, 329, 336, 343, 356, 361, 366, 366, 379, 393, 423, 426, 427, 459, 462, 482, 499, 518, 551, 569, 691, 746, 751, 754, 794, 818, 820, 874, 892, 926, 967, 970, 977, 982, 985, 992, 996, 1029], "ζ = 1/2*": [22, 45, 53, 61, 61, 77, 85, 86, 102, 105, 112, 131, 135, 137, 144, 151, 172, 178, 181, 190, 194, 199, 200, 210, 225, 226, 232, 241, 245, 246, 262, 273, 275, 283, 290, 297, 304, 305, 318, 320, 323, 326, 337, 348, 353, 355, 367, 371, 379, 391, 419, 426, 432, 456, 467, 481, 500, 524, 547, 565, 692, 738, 754, 769, 787, 808, 837, 870, 896, 921, 965, 972, 978, 980, 991, 991, 997, 1030], "ζ = 1": [23, 57, 66, 70, 71, 75, 83, 86, 95, 108, 114, 120, 136, 141, 156, 159, 167, 172, 177, 184, 193, 203, 203, 210, 214, 227, 229, 241, 250, 255, 258, 272, 273, 280, 300, 303, 305, 308, 309, 316, 324, 326, 333, 340, 346, 351, 365, 375, 391, 398, 405, 428, 436, 451, 474, 483, 500, 532, 542, 562, 692, 734, 766, 773, 785, 808, 841, 869, 897, 912, 967, 976, 978, 979, 985, 994, 998, 1030]}, "(0, ζ, 0)": {"ζ = 0": [0, 0, 0, 40, 66, 77, 81, 86, 106, 109, 113, 127, 146, 151, 155, 164, 165, 170, 179, 180, 183, 189, 212, 215, 220, 229, 237, 241, 247, 261, 262, 271, 273, 277, 285, 293, 304, 309, 314, 320, 329, 333, 336, 343, 357, 364, 366, 366, 379, 393, 423, 424, 439, 439, 459, 482, 512, 518, 547, 569, 691, 746, 751, 777, 791, 818, 845, 892, 902, 919, 958, 970, 977, 982, 990, 991, 992, 1006], "ζ = 1/2*": [13, 43, 54, 65, 71, 74, 88, 95, 101, 106, 109, 115, 136, 144, 148, 151, 159, 182, 183, 189, 192, 198, 205, 211, 232, 234, 236, 240, 246, 251, 260, 262, 272, 276, 283, 301, 304, 312, 317, 325, 326, 330, 337, 346, 347, 355, 371, 371, 387, 397, 415, 416, 434, 446, 476, 478, 495, 522, 552, 563, 691, 733, 752, 783, 800, 838, 858, 867, 884, 910, 964, 974, 977, 986, 987, 992, 999, 1008], "ζ = 3/4*": [-17, 40, 51, 69, 70, 86, 86, 96, 108, 109, 115, 122, 129, 137, 144, 162, 164, 172, 176, 184, 197, 201, 202, 210, 220, 229, 237, 242, 248, 255, 259, 261, 278, 286, 289, 296, 304, 308, 318, 319, 325, 328, 334, 345, 348, 350, 366, 373, 387, 398, 409, 424, 435, 451, 472, 479, 501, 526, 549, 562, 690, 753, 759, 772, 779, 836, 840, 871, 882, 914, 965, 974, 976, 983, 988, 993, 1002, 1018], "ζ = 1": [23, 57, 66, 70, 71, 75, 83, 86, 95, 108, 114, 120, 136, 141, 156, 159, 167, 172, 177, 184, 193, 203, 203, 210, 214, 227, 229, 241, 250, 255, 258, 272, 273, 280, 300, 303, 305, 308, 309, 316, 324, 326, 333, 340, 346, 351, 365, 375, 391, 398, 405, 428, 436, 451, 474, 483, 500, 532, 542, 562, 692, 734, 766, 773, 785, 808, 841, 869, 897, 912, 967, 976, 978, 979, 985, 994, 998, 1030]}, "(0, 0, ζ)": {"ζ = 0": [0, 0, 0, 40, 66, 77, 81, 85, 107, 109, 113, 127, 146, 151, 155, 162, 165, 170, 180, 180, 183, 189, 211, 220, 221, 232, 237, 238, 247, 255, 263, 271, 273, 274, 285, 293, 304, 313, 317, 320, 327, 329, 342, 343, 356, 361, 366, 366, 379, 393, 423, 427, 430, 445, 459, 482, 499, 518, 549, 569, 713, 746, 751, 754, 794, 818, 831, 892, 902, 926, 967, 967, 970, 977, 982, 992, 996, 1014], "ζ = 1/4*": [20, 30, 43, 50, 50, 77, 81, 89, 97, 99, 109, 125, 145, 145, 157, 158, 164, 172, 184, 186, 188, 195, 207, 219, 221, 227, 233, 242, 251, 258, 263, 264, 272, 286, 286, 295, 304, 310, 314, 322, 324, 328, 332, 346, 354, 361, 369, 372, 382, 391, 425, 425, 427, 441, 467, 481, 501, 514, 553, 566, 715, 733, 749, 775, 780, 824, 836, 880, 910, 925, 966, 967, 974, 977, 983, 988, 1002, 1013], "ζ = 1/2": [43, 43, 50, 50, 67, 67, 74, 74, 98, 98, 117, 117, 140, 140, 154, 154, 166, 166, 186, 186, 196, 196, 217, 217, 225, 225, 241, 241, 251, 251, 263, 263, 278, 278, 293, 293, 307, 307, 319, 319, 323, 323, 338, 338, 353, 353, 380, 380, 385, 385, 421, 421, 435, 435, 477, 477, 507, 507, 561, 561, 721, 721, 759, 759, 804, 804, 860, 860, 920, 920, 967, 967, 976, 976, 985, 985, 1010, 1010]}}, "density_of_states": {"bin_width_cm-1": 100, "percent_of_modes": [11, 17, 19, 18, 8, 5, 1, 5, 5, 10, 2], "percent_imaginary": "<0.1"}, "mean_frequency_cm-1": null, "zero_point_energy_meV_per_atom": null, "vibrational_entropy_J_per_K_mol_atoms": null, "isochoric_heat_capacity_J_per_K_mol_atoms": null}, "structure": {"cell": {"a": 14.047, "b": 6.94, "c": 10.158, "beta": 127.87}, "sites": [["Mn", "4c", 0.25, 0.25, 0], ["V", "4e", 0, 0.4785, 0.25], ["V", "8f", 0.1234, 0.0982, 0.1901], ["O", "4a", 0, 0, 0], ["O", "8f", 0.0742, 0.3299, 0.2011], ["O", "8f", 0.103, 0.3851, 0.9133], ["O", "8f", 0.1595, 0.0418, 0.8504], ["O", "8f", 0.237, 0.1235, 0.1865]], "relaxed_in": "r²SCAN+U (U = 1.7 eV on Mn and 1 eV on V)", "starting_structure": "a calculated one from the Alexandria database"}, "ground_state": {"method": "r²SCAN+U", "program": "our DFT code", "energy_above_hull_meV_per_atom": 10, "magnetic_order": "antiferromagnetic"}, "notes_on_the_results": {"notes": ["The force constants are from frozen waves at 6 distinct wavevectors, on a superlattice that is at least 13 Å across. One more wave was calculated, where the interpolation was imaginary.", "It isn't settled whether any mode is imaginary. The lowest calculated mode is 8i cm⁻¹ at q = (0, 2/3, 0). That mode's stiffness is within the calculation's noise of zero. It has 67% of its kinetic energy on O and 27% on V. O moves furthest.", "The sums over the modes don't count as values, since they need every mode to be real, which is in doubt. With every imaginary mode taken as a real one of the same size, the sums over the zone give a mean frequency of 407 cm⁻¹, a zero-point energy of 75.7 meV per atom, and at 298 K an entropy of 20.1 and a heat capacity of 18.0 J/(K·mol of atoms). The lowest gap in the spectrum runs from 486 to 494 cm⁻¹.", "The forces are those of its calculated antiferromagnetic order at 0 K.", "The dispersion's lines are in the reciprocal axes of the conventional cell, and run from Γ up to the wave that doubles the primitive cell. A point with * is interpolated, which is least sure for the lowest branches, and can make a real mode imaginary. At ζ = 0 the longitudinal modes have their shift for that direction. A mode with * that lies below the lowest calculated one may be the interpolation's own error. Here the interpolation may well make the lowest modes too soft."]}, "run_times": {"this_property": ["Our DFT code, r²SCAN+U single point, 232 runs (spin-polarised): from 70 s (52 atoms, 36 k-points) to 17 min (156 atoms, 12 k-points) on 16 vCPUs, summing to 26 h.", "Our DFT code, PBEsol+U single point, 3 runs (52 atoms, spin-polarised): from 21 s (18 k-points) to 51 s (54 k-points) on 16 vCPUs (Intel Xeon), summing to 97 s.", "Our DFT code, PBEsol+U search for the lowest filling of the orbitals (52 atoms, 4 k-points, spin-polarised, light settings): 58 s on 4 vCPUs (Intel Xeon).", "Our DFT code, PBEsol+U relaxation (52 atoms, 18 k-points, spin-polarised, 8 steps): 67 s on 16 vCPUs (Intel Xeon).", "Our DFT code, PBEsol+U single point with band energies, 2 runs (52 atoms, 54 k-points, spin-polarised): 52 s (bands at 10 k-points) and 2.0 min (bands at 58 k-points) on 16 vCPUs (Intel Xeon).", "Our DFT code, PBEsol+U DFPT permittivity and Born charges with their ground state (52 atoms, 32 k-points, further k-points of its own for the field's response, spin-polarised): 5.6 min on 16 vCPUs (Intel Xeon).", "phonopy, phonon spectrum and thermal properties from given force constants (26 atoms): 11 s on 4 vCPUs (AMD EPYC).", "phonopy, phonon density of states from given force constants (26 atoms): 4 s on 4 vCPUs (AMD EPYC).", "phonopy, phonon dispersion from given force constants (26 atoms): 2 s on 4 vCPUs (AMD EPYC).", "Together these used 415 vCPU-hours."]}}